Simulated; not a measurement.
{"formula": "TlMgVBr6", "space_group": "C2", "property": "orbital make-up of the electronic states", "method": {"name": "r²SCAN+U+rVV10 (U = 1 eV on V), with Löwdin's projections of the states", "program": "our DFT code", "known_error": "In our tests on eleven compounds of Cr to Ni, VASP's U, which acts on other orbitals than our DFT code's, gave the d states 1 to 9 points more of the valence edge, in one made the lowest empty state another band's, and moved the d states' centre up by up to 0.4 eV and the anion's p down by up to 0.6 in the five where those were compared, while another choice of orbitals often changes a share by 10 to 60% of itself."}, "notes": ["Our DFT code projects the states on free atoms' orbitals, made orthogonal by Löwdin's method, and our own script averages over energy, so counts and shares are approximate.", "A shell's centre is the mean energy of the middle 80% of its filled states, over all its element's atoms, and its marks are the means around their 10% and 90% points. Its count includes its share of the bonds, so a formally empty shell has one too.", "Energies are from the valence-band top, and states are counted down to −17 eV. A shell may have gaps between its marks, so its centre is a mean and needn't be a level. Weight in a distant band can pull a mark far out, and the centre too.", "The U lowers the filled states of the shell that it acts on and raises the empty ones, so these figures depend on its size.", "The shares of the highest filled and the lowest empty state are means over any states that are degenerate with them. Those within 0.3 eV can differ, since a flatter band nearby can outweigh that state.", "The rest of the states lies in shells that aren't named, such as most elements' outer s, or in no orbital, as between the atoms. Most metals' empty p shells aren't projected on, so their neighbours' counts and shares take in part of that weight.", "These states are calculated without spin–orbit coupling, which would split Br 4p and Tl 6p.", "The remaining notes are on the crystal's structure and ground state.", "In our tests on five chlorides and bromides, the gap in r²SCAN with a U was up to 1.5 eV too narrow.", "r²SCAN+U+rVV10 can choose the wrong magnetic order, or give one to a crystal that really has none.", "With a U, an order of the d orbitals can distort a crystal far more than it really does."], "caution": "The crystal's structure or ground state is in some doubt; see the notes after the results.", "values": {"filled_shells": {"Tl 6s": {"electrons_per_atom": 2.0, "centre_eV": -3.37, "lower_mark_eV": -4.8, "upper_mark_eV": -0.3}, "Tl 6p": {"electrons_per_atom": 0.8, "centre_eV": null, "lower_mark_eV": null, "upper_mark_eV": -1.2}, "V 3d": {"electrons_per_atom": 3.4, "centre_eV": -1.72, "lower_mark_eV": -3.8, "upper_mark_eV": -0.2}, "Br 4p": {"electrons_per_atom": 5.5, "centre_eV": -2.01, "lower_mark_eV": -3.6, "upper_mark_eV": -0.7}}, "shares_within_0.3_eV_of_the_valence_band_top_percent": {"Br 4p": 53, "V 3d": 36, "Tl 6s": 10, "the rest": 1}, "shares_within_0.3_eV_of_the_conduction_band_bottom_percent": {"V 3d": 84, "Br 4p": 13, "Tl 6p": 1, "Tl 6s": 1, "the rest": 1}, "shares_of_the_highest_filled_state_percent": {"Br 4p": 69, "Tl 6s": 28, "V 3d": 1, "the rest": 2}, "shares_of_the_lowest_empty_state_percent": {"V 3d": 88, "Br 4p": 7, "Tl 6p": 3, "the rest": 2}, "other_spins_edge_below_the_valence_band_top_eV": 0.01, "other_spins_edge_above_the_conduction_band_bottom_eV": 1.27, "top_and_bottom_have_opposite_spins": false}, "structure": {"cell": {"a": 6.77, "b": 11.707, "c": 7.051, "beta": 90.64}, "sites": [["Tl", "2a", 0, 0, 0], ["Mg", "2b", 0, 0.3323, 0.5], ["V", "2b", 0, 0.6676, 0.5], ["Br", "4c", 0.1228, 0.5047, 0.7144], ["Br", "4c", 0.1789, 0.8092, 0.7126], ["Br", "4c", 0.1942, 0.1818, 0.7116]], "relaxed_in": "r²SCAN+U+rVV10 (U = 1 eV on V)", "starting_structure": "a calculated one from the Alexandria database"}, "ground_state": {"method": "r²SCAN+U+rVV10", "program": "our DFT code", "energy_above_hull_meV_per_atom": 40, "magnetic_order": "ferromagnetic", "kind_of_order_is_decided_in_this_method": false}, "notes_on_the_results": {"notes": ["Part of Tl 6p lies far down, among the s bands, which pull its lower mark down to −14.3 eV, and can pull its centre too, which comes out at −4.85 eV, so neither is given as a value.", "The remaining notes are on the crystal's structure and ground state.", "The crystal's relaxation began in space group P312 with 9 atoms in the primitive cell, and didn't keep that symmetry.", "The magnetic order is undecided, since the lowest states are too close to rank with confidence.", "The gap depends on the order: in r²SCAN+U+rVV10 and on the same k-points, another state, with opposed spins and no net moment, has a gap that is 0.08 eV wider.", "The electrons with a U may settle in several states, and this is the lowest that a search found in this cell."]}, "run_times": {"this_property": ["Our DFT code, r²SCAN+U+rVV10 single point with density of states (9 atoms, 100 k-points, 800-point k-mesh for the density of states, spin-polarised): 2.6 min on 16 vCPUs (Intel Xeon)."]}}